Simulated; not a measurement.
{"material": "amorphous Ge₂₅Sb₁₈Se₅₇", "nominal_atomic_percent": {"Ge": 25.0, "Sb": 18.0, "Se": 57.0}, "how_its_cells_were_made": "A learned potential (a NEP) cooled 6 melts of about 100 atoms (starting temperature 1200 K) at 0.7 K/ps, under 0.3 GPa, and another, PET-MAD, annealed them. VASP, in r²SCAN+rVV10 without spin, then relaxed each glass's atoms and volume at 0 K. The melts were cooled under a load, which was chosen to bring six trial glasses near their measured densities. So fast a quench leaves more disorder than a real glass has, and the composition may really crystallise or unmix.", "cell": "Number 5 of 6. One cell's values scatter about the glass's.", "atoms_in_the_cell": {"Ge": 25, "Sb": 18, "Se": 57}, "structure": {"method": "A learned potential's quench, last relaxed in r²SCAN+rVV10 by our DFT code.", "cubic_cell_side_angstrom": 14.278, "positions_angstrom": {"Ge": [[12.07, 12.27, 5.73], [7.94, 6.26, 5.75], [13.6, 4.71, 7.28], [9.12, 8.89, 3.64], [12.19, 1.46, 9.72], [13.35, 6.65, 14.25], [3.31, 1.55, 1.13], [10.84, 8.65, 12.43], [13.1, 8.1, 3.28], [7.41, 7.22, 12.25], [8.96, 1.52, 1.6], [12.32, 1.36, 6.21], [7.68, 9.4, 7.29], [11.38, 9.45, 4.33], [1.68, 7.28, 9.41], [5.29, 12.79, 3.28], [2.26, 14.0, 10.63], [9.08, 9.86, 10.36], [5.75, 14.16, 10.6], [4.71, 12.65, 7.32], [10.49, 4.06, 13.18], [5.7, 8.36, 2.3], [5.68, 10.41, 3.85], [4.01, 6.9, 11.31], [2.51, 2.38, 7.03]], "Sb": [[10.07, 4.36, 8.19], [9.06, 12.43, 2.73], [12.84, 3.17, 2.79], [2.11, 9.01, 1.16], [5.22, 3.39, 0.53], [0.79, 8.54, 6.33], [8.62, 1.96, 11.01], [0.07, 10.5, 10.2], [0.51, 13.48, 8.1], [3.23, 4.1, 3.88], [4.29, 3.29, 10.58], [5.45, 5.69, 9.31], [3.31, 13.19, 0.54], [5.08, 8.41, 7.45], [5.21, 6.97, 13.77], [5.88, 0.77, 4.71], [13.65, 13.18, 12.77], [13.73, 2.0, 0.25]], "Se": [[4.31, 3.68, 6.24], [12.65, 12.23, 9.35], [4.22, 10.3, 5.78], [11.96, 1.03, 3.79], [0.52, 2.98, 5.84], [9.31, 7.65, 7.11], [1.71, 11.15, 8.28], [10.09, 10.9, 12.25], [11.85, 6.72, 1.8], [7.86, 4.11, 6.62], [1.84, 5.79, 11.23], [11.63, 11.68, 3.35], [12.01, 10.01, 6.56], [13.1, 8.72, 13.08], [14.23, 13.17, 5.54], [1.56, 11.95, 12.07], [9.66, 1.79, 8.57], [5.97, 13.17, 1.02], [5.14, 9.49, 0.06], [6.9, 9.17, 10.98], [9.95, 13.79, 0.72], [5.83, 1.78, 9.11], [8.45, 1.16, 3.88], [5.7, 4.12, 2.93], [0.25, 1.01, 11.55], [12.92, 4.7, 13.0], [2.92, 0.08, 6.65], [3.09, 8.96, 10.4], [14.11, 6.63, 4.81], [7.48, 2.25, 14.16], [10.57, 8.01, 10.17], [1.82, 3.06, 0.0], [13.81, 7.97, 8.62], [7.89, 10.45, 5.04], [2.04, 2.86, 9.31], [6.88, 13.64, 6.67], [5.74, 7.04, 5.35], [8.85, 10.02, 1.57], [10.98, 1.67, 12.17], [10.46, 13.66, 6.54], [2.55, 6.68, 7.26], [8.82, 11.18, 8.45], [2.7, 1.59, 3.43], [1.29, 6.53, 0.71], [4.86, 12.17, 9.81], [11.48, 4.02, 6.03], [10.44, 3.49, 1.47], [9.35, 7.25, 13.7], [8.83, 6.53, 3.54], [12.76, 3.83, 9.52], [3.37, 7.88, 3.06], [7.97, 13.76, 11.32], [2.92, 12.37, 3.02], [4.13, 0.61, 12.22], [7.56, 5.33, 10.78], [0.17, 13.82, 0.93], [0.11, 9.92, 2.6]]}}, "density": {"method": "The volume that VASP's r²SCAN+rVV10 gave after the learned potential's quench.", "known_error": "It was about 4% under the measured density in 32 chalcogenide glasses and films.", "g_per_cm3": 4.85}, "thermal_conductivity": {"method": "Calculated by the harmonic theory of Allen and Feldman, in r²SCAN+rVV10 without spin, by our plane-wave PAW DFT code. That relaxed the cell's atoms again at its volume, to 0.003 eV/Å, and found its force constants by perturbation theory, at 300 eV and Γ. They were interpolated to 4×4×4 wavevectors, with the long-ranged forces of the Born charges. A mode's diffusivity sums its couplings to the others by the heat flux, and we gave that sum's delta function a Gaussian's standard deviation of 0.37 meV, which is four spacings of the lower half of the modes. The modes have Bose–Einstein statistics, and the structure is frozen at every temperature. Anharmonicity, the long free paths of sound waves, any electrons' heat and a film's interfaces are left out.", "known_error": "It usually reads low, and it failed its check on changes. For about 35 chalcogenide glasses and films at room temperature, it gave a median of about 0.75 of the measured value, and 0.6 to 1.15 for eight in ten. Most bulk selenides read about 0.7, as did Ge₂Sb₂Te₅, the best-measured film, while one laboratory's films and two Te-rich glasses mostly read high. It followed the changes among bulk Ge–Ga–Se glasses, but among like tellurides it did worse than assuming none. Other temperatures are unchecked, and many such glasses soften or crystallise below 600 K.", "at_300_k_w_per_m_k": 0.162, "along_x_y_and_z_at_300_k_w_per_m_k": [0.177, 0.151, 0.158], "by_temperature_w_per_m_k": {"100 K": 0.147, "150 K": 0.155, "200 K": 0.159, "250 K": 0.161, "300 K": 0.162, "400 K": 0.163, "500 K": 0.164, "600 K": 0.164}}, "dielectric_response": {"method": "Perturbation theory in r²SCAN+rVV10 by our DFT code, on one shifted k-point, with the ions' part from the harmonic modes at Γ. One soft mode can dominate that part in a cell.", "known_error": "These weren't checked against measurements, and defect levels in a quenched cell's gap can inflate them. In 99 chalcogenide cells the electronic constant was a median 6% above that of a method in VASP, and the static one 9%. In this cell, the program warned that the k-points may be too few for this response.", "electronic_dielectric_constant": 10.1, "static_dielectric_constant": 20.0, "mean_born_charges_e": {"Ge": 2.18, "Sb": 2.53, "Se": -1.76}}, "run_times": ["r²SCAN+rVV10 relaxation, perturbation theory with a field and Allen–Feldman sums in our DFT code (100 atoms): 1,033 s on 16 vCPUs (AMD EPYC)."]}